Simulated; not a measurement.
{"formula": "Bi4Si3O12", "space_group": "I-43d", "property": "relaxed structure and ground state", "method": {"name": "vdW-DF3-opt2", "program": "VASP 6.6.1", "in_general": "The crystal is relaxed with density functional theory in VASP, a plane-wave PAW code, using vdW-DF3-opt2, a nonlocal van der Waals functional, with spin. DFT starts from a learned potential's guess (PET-MAD or PET-OMat) where that lies near the starting structure, and from the starting structure too where the guess goes far. A few collinear magnetic orders are tried wherever a moment survives, and the relaxation keeps the starting symmetry unless such an order lowers it. All this is at 0 K, for perfectly ordered crystals, without zero-point energy, spin–orbit coupling or a Hubbard U. VASP gives the energies, forces and stresses, and our own optimiser moves the atoms and the cell, with the stress corrected for the finite cutoff.", "caveats": ["Spin–orbit coupling, which is left out, may narrow this gap. In our tests on 266 insulators with bismuth, pooled over methods from PBE and r²SCAN to hybrids and G₀W₀, it took 0.45 eV off the gap in the median, and up to 1.7."]}, "structure": {"cell": {"a": 10.31}, "sites": [["Bi", "16c", 0.0813, 0.0813, 0.0813], ["Si", "12a", 0.375, 0, 0.25], ["O", "48e", 0.0386, 0.1195, 0.6895]], "relaxed_in": "vdW-DF3-opt2", "starting_structure": "a measured one from the Crystallography Open Database", "before_relaxation": {"space_group": "I-43d", "cell": {"a": 10.287}, "sites": [["Bi", "16c", 0.0849, 0.0849, 0.0849], ["Si", "12a", 0.375, 0, 0.25], ["O", "48e", 0.0389, 0.119, 0.691]]}}, "values": {"volume_Å3_per_atom": 14.42, "density_g_per_cm3": 6.74, "formation_energy_eV_per_atom": -2.155, "band_gap_eV": 3.96, "least_direct_gap_eV": 4.01, "magnetic_order": "none"}, "measured": ["Measured at an unlisted temperature: a = 10.287 Å (Zeitschrift für Kristallographie 212, 48, 1997; COD 9011510). The relaxed volume is 0.7% larger. In the measured cell, the relaxed fractional coordinates put every atom within 0.07 Å of its measured place."], "notes_on_the_results": {"notes": ["Relaxed Bi₄Si₃O₁₂: space group I-43d, 38 atoms in the primitive cell, 14.42 Å³ per atom, 6.74 g/cm³", "Neighbours: Bi has 6 O (3 at 2.21 and 3 at 2.57 Å). Si has 4 O at 1.64 Å [SiO₄ tetrahedron, angles 107 to 114°]. O has 1 Si at 1.64 Å and 2 Bi at 2.21 and 2.57 Å. The shortest Bi–Si distance is 3.55 Å and Bi–Bi 3.86 Å.", "Formation energy: −2.155 eV per atom, from rhombohedral Bi (space group R-3m), Si (space group Fd-3m) and O₂ molecules.", "Magnetism: no moments survive from a start with parallel spins.", "Band gap (vdW-DF3-opt2): 3.96 eV, indirect, from H to a point near k = (0.75, 0.01, 0.01). At their nearest, the two edges' k-points lie 0.15 Å⁻¹ apart. The least direct gap is 4.01 eV, at a point near k = (0.8, 0, 0). Spin–orbit coupling, which is left out, may narrow this gap. In our tests on 266 insulators with bismuth, pooled over methods from PBE and r²SCAN to hybrids and G₀W₀, it took 0.45 eV off the gap in the median, and up to 1.7. Here k is in the reciprocal axes of the conventional cell."]}, "run_times": {"this_calculation": ["The learned potential PET-MAD, first guess at the structure, which DFT may not use (38 atoms): 10 s on 4 vCPUs (AMD EPYC).", "VASP, vdW-DF3-opt2 single point, 2 runs (38 atoms): 72 s (2×2×2 k-mesh, spin-polarised, light settings) and 3.4 min (32 k-points) on 32 vCPUs (AMD EPYC).", "The learned potential PET-OMat, finite-difference Hessian to precondition DFT's relaxation (38 atoms): 7 s on 4 vCPUs (AMD EPYC).", "VASP, vdW-DF3-opt2 relaxation (38 atoms, 2×2×2 k-mesh, 3 steps): 3.6 min on 32 vCPUs (Intel Xeon).", "VASP, vdW-DF3-opt2 single point with band energies (38 atoms, 3×3×3 k-mesh, bands at 53 k-points): 12 min on 32 vCPUs (AMD EPYC).", "Together these used 11 vCPU-hours."]}}